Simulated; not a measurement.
{"formula": "BiInO3", "space_group": "C2/c", "property": "surface energy and band edges", "of": {"face": "(1 1 -1)", "termination": "half a plane of In, with BiO2 at 0.83 Å beneath it as cut"}, "method": {"name": "r²SCAN on a slab", "program": "dft"}, "notes": ["The cut leaves half of one plane on each side, and a face that ends in a whole plane can have very different values.", "The slab is bare and stoichiometric. A learned potential (PET-OMat) chose its cut and starting positions, from which r²SCAN relaxed it, with its middle held.", "The values leave out spin–orbit coupling.", "The remaining notes are on the crystal's structure and ground state.", "With spin–orbit coupling a gap in r²SCAN is usually too narrow, so it needn't be nearer the real one than the gap without."], "caution": "Some of these results are doubtful; see the notes after them.", "structure": {"cell": {"a": 10.071, "b": 5.975, "c": 10.284, "beta": 108.75}, "sites": [["Bi", "8f", 0.1358, 0.1796, 0.6345], ["In", "4c", 0.25, 0.25, 0], ["In", "4e", 0, 0.2477, 0.25], ["O", "8f", 0.0799, 0.1714, 0.081], ["O", "8f", 0.1489, 0.0361, 0.8307], ["O", "8f", 0.1651, 0.4586, 0.3674]], "relaxed_in": "r²SCAN", "starting_structure": "a calculated one from the Alexandria database", "slab": {"atoms": 60, "thickness_A": 14.5, "surface_cell": {"a": 5.85, "b": 10.33, "gamma": 89.8}}}, "values": {"surface_energy_J_per_m2": null, "ionisation_energy_eV": null, "electron_affinity_eV": null}, "ground_state": {"method": "r²SCAN", "program": "dft", "energy_above_hull_meV_per_atom": 30, "magnetic_order": "none"}, "notes_on_the_results": {"notes": ["More than 3.5 Å below the face, neighbouring atoms move 0.7 Å against each other as the slab relaxes, so it may no longer be a piece of this crystal. So its figures are unreliable, and none is given as a value.", "The cut breaks 9.9 In–O (2.18 to 2.24 Å) and 6.6 Bi–O (2.17 to 2.20 Å) bonds per nm², besides 3.3 Bi–O (2.98 Å) contacts, for the two new faces together.", "The remaining notes are on the crystal's structure and ground state.", "The crystal's relaxation began in space group Cc with 20 atoms in the primitive cell, and ended within 0.03 Å of the higher symmetry of space group C2/c.", "Without spin–orbit coupling, a wide gap in r²SCAN of an oxide of Bi is typically within about 10% of the measured edge of absorption."], "on_the_method": {"known_error": "None applies, since it gives no value."}}, "run_times": {"this_property": ["The learned potential PET-OMat, first guess at the structure, which DFT may not use (20 atoms): 9 s on 4 vCPUs (AMD EPYC).", "The learned potential PET-OMat, screening and relaxations of candidate slabs, 4 runs: from 4.2 min (at most 200 atoms, 1 face) to 13 min (at most 128 atoms, 15 faces) on 16 vCPUs (AMD EPYC), summing to 27 min.", "r²SCAN relaxation in a fixed cell, 9 runs (cell with vacuum): from 27 s (60 atoms, 6 k-points, 7 steps) to 5.6 min (160 atoms, 4 k-points, 7 steps) on 16 vCPUs, summing to 16 min.", "r²SCAN single point, 17 runs: from 11 s (60 atoms, 6 k-points, cell with vacuum) to 17 min (80 atoms, 60 k-points, cell with vacuum) on 16 vCPUs, summing to 32 min.", "r²SCAN single point, 4 runs: from 26 s (20 atoms, 40 k-points) to 39 s (40 atoms, 20 k-points) on 4 vCPUs (Intel Xeon), summing to 2.2 min.", "r²SCAN single point with band energies, 4 runs (cell with vacuum): from 87 s (100 atoms, 8 k-points, bands at 22 k-points) to 3.5 min (160 atoms, 4 k-points, bands at 14 k-points) on 16 vCPUs, summing to 10 min.", "r²SCAN single point with band energies, 2 runs (20 atoms, 24 k-points, bands at 1 k-point): 18 s each on 4 vCPUs (Intel Xeon).", "HSE06 single point with band energies (20 atoms, 24 k-points, bands at 5 k-points): 32 s on 16 vCPUs (AMD EPYC).", "HSE06 single point, 4 runs (cell with vacuum): from 99 s (60 atoms, 6 k-points) to 5.5 min (120 atoms, 4 k-points) on 16 vCPUs, summing to 13 min.", "Together these used 26 vCPU-hours.", "These runs were for 6 cuts of its faces together."]}}